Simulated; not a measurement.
{"formula": "BaNiRuO6", "space_group": "C2", "property": "infrared spectrum", "method": {"name": "r²SCAN+U (U = 2.4 eV on Ni), from the harmonic vibrations at Γ and the Born charges, with those charges from Berry phases, and with the electronic permittivity in HSE06", "program": "dft", "known_error": "In our tests of r²SCAN on 200 measured infrared and Raman lines of 41 crystals, half of the frequencies were within 1.6% and nine in ten within 7%, soft ones worst, but no intensity was compared with a measurement; none of those tests was on a magnet."}, "notes": ["In our tests HSE06's electronic permittivity was 5% below the measured one in MnO, and 7 to 25% below PBEsol+U's in four oxides.", "By symmetry, the optical modes are 11A + 13B, seen in both Raman and infrared spectra.", "Only a few kinds of bond are examined in naming a mode's motion, so it may also stretch others.", "The lines are at their harmonic, transverse frequencies, and a negative one is imaginary. Stability away from Γ wasn't calculated. Intensities are areas, averaged over directions and for a mole of the formula as it's written. A relative one has the largest as 100. Brackets give the direction of the field that is absorbed. Only the main shares of the kinetic energy are given.", "The remaining notes are on the crystal's structure and ground state.", "r²SCAN+U can choose the wrong magnetic order, or give one to a crystal that really has none."], "caution": "Some of these results are doubtful; see the notes after them.", "values": {"infrared_active_lines": 24, "strongest_line_cm-1": null, "as_calculated_for_the_unstable_structure": {"strongest_line_cm-1": 465, "its_intensity_km_per_mol": 1457, "total_intensity_km_per_mol": 8679, "highest_polar_longitudinal_frequency_cm-1": 746, "lines": [{"frequency_cm-1": -82, "symmetry": "B (⊥ b)", "relative_intensity": 66, "raman_active": true, "kinetic_energy": "O 88%"}, {"frequency_cm-1": 86, "symmetry": "B (⊥ b)", "relative_intensity": 9, "raman_active": true, "kinetic_energy": "Ba 54%, O 33%"}, {"frequency_cm-1": 92, "symmetry": "A (∥ b)", "relative_intensity": 5, "raman_active": true, "kinetic_energy": "Ba 65%"}, {"frequency_cm-1": 106, "symmetry": "B (⊥ b)", "relative_intensity": 7, "raman_active": true, "kinetic_energy": "Ba 52%, O 20%, Ru 15%"}, {"frequency_cm-1": 190, "symmetry": "B (⊥ b)", "relative_intensity": 10, "raman_active": true, "kinetic_energy": "O 77%, Ni 17%"}, {"frequency_cm-1": 197, "symmetry": "A (∥ b)", "relative_intensity": 0, "raman_active": true, "kinetic_energy": "O 95%"}, {"frequency_cm-1": 219, "symmetry": "B (⊥ b)", "relative_intensity": 0, "raman_active": true, "kinetic_energy": "Ru 47%, O 27%, Ni 21%"}, {"frequency_cm-1": 226, "symmetry": "B (⊥ b)", "relative_intensity": 7, "raman_active": true, "kinetic_energy": "O 78%, Ni 15%"}, {"frequency_cm-1": 236, "symmetry": "A (∥ b)", "relative_intensity": 3, "raman_active": true, "kinetic_energy": "O 92%"}, {"frequency_cm-1": 308, "symmetry": "A (∥ b)", "relative_intensity": 12, "raman_active": true, "kinetic_energy": "O 61%, Ni 37%"}, {"frequency_cm-1": 327, "symmetry": "A (∥ b)", "relative_intensity": 1, "raman_active": true, "kinetic_energy": "O 49%, Ru 35%, Ni 16%"}, {"frequency_cm-1": 350, "symmetry": "B (⊥ b)", "relative_intensity": 1, "raman_active": true, "kinetic_energy": "Ru 42%, Ni 33%, O 25%"}, {"frequency_cm-1": 376, "symmetry": "B (⊥ b)", "relative_intensity": 4, "raman_active": true, "kinetic_energy": "O 76%, Ni 24%"}, {"frequency_cm-1": 425, "symmetry": "A (∥ b)", "relative_intensity": 82, "raman_active": true, "kinetic_energy": "O 80%", "motion": "stretches Ni–O and Ru–O"}, {"frequency_cm-1": 465, "symmetry": "B (⊥ b)", "relative_intensity": 100, "raman_active": true, "kinetic_energy": "O 84%", "motion": "stretches Ni–O"}, {"frequency_cm-1": 480, "symmetry": "A (∥ b)", "relative_intensity": 7, "raman_active": true, "kinetic_energy": "O 98%", "motion": "stretches Ni–O"}, {"frequency_cm-1": 497, "symmetry": "B (⊥ b)", "relative_intensity": 8, "raman_active": true, "kinetic_energy": "O 91%", "motion": "stretches Ru–O"}, {"frequency_cm-1": 525, "symmetry": "A (∥ b)", "relative_intensity": 2, "raman_active": true, "kinetic_energy": "O 98%"}, {"frequency_cm-1": 577, "symmetry": "B (⊥ b)", "relative_intensity": 91, "raman_active": true, "kinetic_energy": "O 86%", "motion": "stretches Ni–O and Ru–O"}, {"frequency_cm-1": 596, "symmetry": "A (∥ b)", "relative_intensity": 3, "raman_active": true, "kinetic_energy": "O 99%", "motion": "stretches Ni–O"}, {"frequency_cm-1": 632, "symmetry": "B (⊥ b)", "relative_intensity": 28, "raman_active": true, "kinetic_energy": "O 80%", "motion": "stretches Ni–O and Ru–O"}, {"frequency_cm-1": 649, "symmetry": "A (∥ b)", "relative_intensity": 89, "raman_active": true, "kinetic_energy": "O 89%", "motion": "stretches Ru–O"}, {"frequency_cm-1": 654, "symmetry": "B (⊥ b)", "relative_intensity": 54, "raman_active": true, "kinetic_energy": "O 87%", "motion": "stretches Ru–O"}, {"frequency_cm-1": 728, "symmetry": "A (∥ b)", "relative_intensity": 6, "raman_active": true, "kinetic_energy": "O 100%", "motion": "stretches Ru–O"}]}}, "structure": {"cell": {"a": 5.057, "b": 9.005, "c": 5.593, "beta": 91.35}, "sites": [["Ba", "2a", 0, 0, 0], ["Ni", "2b", 0, 0.3343, 0.5], ["Ru", "2b", 0, 0.6676, 0.5], ["O", "4c", 0.099, 0.5127, 0.3059], ["O", "4c", 0.201, 0.8077, 0.3139], ["O", "4c", 0.2096, 0.207, 0.3013]], "relaxed_in": "r²SCAN+U (U = 2.4 eV on Ni)", "starting_structure": "a calculated one from the Alexandria database"}, "ground_state": {"method": "r²SCAN+U", "program": "dft", "energy_above_hull_meV_per_atom": 85, "magnetic_order": "antiferromagnetic"}, "notes_on_the_results": {"notes": ["The second strongest line, at 577 cm⁻¹, is 91% as strong as the strongest, so a small error could make them change places. No line or strength counts as a value, since the structure is unstable.", "The Born charges, as means over directions and each element's atoms, are 3.04 for Ba, 2.74 for Ni, 6.40 for Ru and −2.03 for O. A line's dipole needn't follow from the mean Born charges, since their principal values run from 2.57 to 3.93 for Ba, from 0.58 to 3.88 for Ni, from 3.97 to 8.64 for Ru and from −4.39 to −0.58 for O.", "An imaginary frequency means that in r²SCAN+U the crystal would distort along that vibration. Moving the atoms along the vibration at 82i cm⁻¹ would lower the space group to P1.", "The remaining notes are on the crystal's structure and ground state.", "The crystal has moments on Ru, which has no U, and in our tests on such compounds the gap in r²SCAN+U was typically a third of HSE06's.", "The ground state leaves out spin–orbit coupling, which is strong on Ru, and can change or remove the moments, and with them the order and any gap."]}, "run_times": {"this_property": ["r²SCAN+U finite-difference Γ-point phonons with their ground state (18 atoms, 144 k-points, spin-polarised): 20 min on 16 vCPUs (Intel Xeon).", "r²SCAN+U single point with Berry-phase polarisation, 28 runs (18 atoms, 200 k-points, spin-polarised): 17 s to 2.5 min each on 16 vCPUs, summing to 32 min.", "HSE06 single point (18 atoms, 36 k-points, spin-polarised): 4.9 min on 16 vCPUs (AMD EPYC).", "HSE06 DFPT permittivity and Born charges with their ground state (18 atoms, 36 k-points, further k-points of its own for the field's response, spin-polarised): 20 min on 32 vCPUs (Intel Xeon).", "Together these used 26 vCPU-hours."]}}